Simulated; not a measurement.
{"formula": "Mn2GaCr3Se8", "space_group": "R-3m", "property": "a calculation that gave no result", "of": {"calculation": "a slab", "settings": {"faces": 3, "most_electrons": 3000, "hybrid_electrons": 1200, "states": true, "thickness": 12, "hybrid": true}, "face": "(0 1 -1 5)", "cut": "2 of 3"}, "method": {"name": "a slab, for the crystal as relaxed in r²SCAN", "program": "dft"}, "notes": ["Those differ slightly, which adds to the error of any difference between the runs, and can by itself fail a check.", "The remaining notes are on the crystal's structure and ground state.", "r²SCAN can choose the wrong magnetic order, or give one to a crystal that really has none."], "caution": "The crystal's structure or ground state is in some doubt; see the notes after the results.", "structure": {"cell": {"a": 7.552, "c": 18.51}, "sites": [["Mn", "6c", 0, 0, 0.3757], ["Ga", "3a", 0, 0, 0], ["Cr", "9d", 0.5, 0, 0.5], ["Se", "6c", 0, 0, 0.2387], ["Se", "18h", 0.1536, 0.8464, 0.0881]], "relaxed_in": "r²SCAN", "starting_structure": "a calculated one, made by putting other elements into a structure from the Materials Project or the Crystallography Open Database and relaxing it with the learned potential PET-OMat"}, "ground_state": {"method": "r²SCAN", "program": "dft", "energy_above_hull_meV_per_atom": 32, "magnetic_order": "antiferromagnetic"}, "notes_on_the_results": {"notes": ["The slab of (0 1 -1 5) gave no values. A run needed more time or memory than it was given.", "The remaining notes are on the crystal's structure and ground state.", "Without a U, the gap in r²SCAN of a compound with moments on an open d shell can be several times too narrow."]}, "run_times": {"this_calculation": ["The learned potential PET-OMat, first guess at the structure, which DFT may not use (28 atoms): 10 s on 4 vCPUs (AMD EPYC).", "The learned potential PET-OMat, screening and relaxations of candidate slabs, 6 runs: from 9 s (at most 96 atoms) to 4.8 min (at most 96 atoms, 7 faces) on 16 vCPUs, summing to 16 min.", "r²SCAN relaxation in a fixed cell (56 atoms, 6 k-points, spin-polarised, cell with vacuum, 6 steps): 11 s on one H100 GPU.", "r²SCAN single point, 2 runs (spin-polarised): 6 s (56 atoms, 12 k-points, cell with vacuum) and 8 s (28 atoms, 416 k-points) on one H100 GPU.", "r²SCAN single point, 2 runs (spin-polarised): 59 s (56 atoms, 36 k-points) and 2.0 min (28 atoms, 504 k-points) on 16 vCPUs (AMD EPYC).", "r²SCAN relaxation in a fixed cell, 5 runs (spin-polarised, cell with vacuum): from 2.6 min (84 atoms, 4 k-points, 7 steps) to 16 min (112 atoms, 3 k-points, 8 steps) on 16 vCPUs, summing to 41 min.", "r²SCAN relaxation in a fixed cell, 2 runs (10 k-points, spin-polarised, cell with vacuum): 19 min (112 atoms, 5 steps) and 25 min (168 atoms, 6 steps) on 32 vCPUs (Intel Xeon).", "r²SCAN single point, 5 runs (spin-polarised, cell with vacuum): from 8.9 min (168 atoms, 8 k-points) to 20 min (168 atoms, 24 k-points) on 32 vCPUs (Intel Xeon), summing to 69 min.", "r²SCAN single point, 9 runs (spin-polarised): from 23 s (28 atoms, 81 k-points) to 4.7 min (140 atoms, 9 k-points, cell with vacuum) on 16 vCPUs, summing to 22 min.", "HSE06 single point with band energies (28 atoms, 16 k-points, bands at 2 k-points, spin-polarised): 69 s on 32 vCPUs (AMD EPYC).", "PBEsol+U single point, 6 runs (28 atoms, 4 k-points, spin-polarised): 11 to 31 s each on 4 vCPUs, summing to 1.7 min.", "PBEsol+U search for the lowest filling of the orbitals (28 atoms, 4 k-points, spin-polarised, light settings): 7 s on 4 vCPUs (AMD EPYC 9R05).", "HSE06 single point with band energies (28 atoms, 16 k-points, bands at 2 k-points, spin-polarised): 3.0 min on 32 vCPUs (AMD EPYC).", "r²SCAN single point with band energies (28 atoms, 16 k-points, bands at 1 k-point, spin-polarised): 32 s on 4 vCPUs (Intel Xeon).", "r²SCAN single point with band energies, 2 runs (spin-polarised): 11 s (28 atoms, 32 k-points, bands at 1 k-point) and 20 min (140 atoms, 9 k-points, bands at 14 k-points, cell with vacuum) on 16 vCPUs (AMD EPYC).", "HSE06 single point (56 atoms, 6 k-points, spin-polarised, cell with vacuum): 47 min on 16 vCPUs (Intel Xeon).", "r²SCAN single point, out of memory, 2 runs (168 atoms, 24 k-points, spin-polarised, cell with vacuum): 11 to 14 s each on 16 vCPUs (AMD EPYC).", "Together these used 103 vCPU-hours and 26 s of an H100."]}}